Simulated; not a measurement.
{"material": "amorphous SiO₂/largely crystalline HfO₂ with an oxide layer of 75% Dy and 25% Tl", "family": "dipole layers between amorphous silica and largely crystalline hafnia", "design": {"dopant": "Tl", "codopant": "Dy", "share": 75}, "added_cations_1e14_per_cm2": {"Dy": 5.44, "Tl": 1.81}, "method": "Learned potentials made this structure. NEP89 quenched the two films, and PET-MAD relaxed them, and then, with every mass set to 25 u, melted the middle of the stack at 5000 K, held it at 3200 K for 4.5 ps, cooled it to 1400 K in 9 ps and then to 100 K, and relaxed it. r²SCAN in our DFT code at 500 eV (PAW, Γ point, dipole correction) then relaxed it for up to 12 steps, towards 0.12 eV/Å. Atoms tagged 0 stayed where the potentials put them, and those tagged 2 moved as one body. The undoped stacks' and crystalline oxides' values were calculated beforehand in our DFT code, with the same PAW files. A threshold shift is the vacuum step of a blank, which is the same stack with a layer of HfO₂, less this stack's. The learned potential is poor for open 4f shells, so it melted Y in place of Dy, and only the DFT relaxation tells the two apart. There Dy is trivalent, with its 4f electrons held in the core, so their levels are left out of the gap.", "check_against_measurements": "This method missed its check: for six elements, differences between mean shifts were 0.32 V off, where 0.25 was allowed and predicting no change gives 0.44. That supports a large change's direction, and not its size. The other quantities are unchecked. Measured with Dy alone, in other stacks: about −0.25 V from a 1 nm cap, of which an unknown share reached the interface (Van Elshocht et al., Journal of Vacuum Science and Technology B 27, 209, 2009). No measured shift was compared for Tl.", "limits": "There is no silicon channel, gate metal or fixed charge, and the layer was put at the interface by hand. The potentials have no explicit long-range electrostatics. PET-MAD's energies favour large dipoles more than r²SCAN's do, so it probably exaggerates differences between layers. The slab's free faces can set its gap. The melt's height is fixed by an assumed volume for each oxide, which the added thickness mostly repeats.", "note": "This is one small glass. Its step scatters from glass to glass by 0.6 to 1.2 V, depending on the layer, so only the mean of many is a prediction. A state's shares are as our DFT code divides it among the atoms, and another division would give other shares.", "caution": "Some of these results are doubtful; see the notes after them.", "zero_of_the_shifts": "The blank only adds HfO₂ to HfO₂, which should shift nothing, yet its vacuum step lies 0.26 ± 0.05 V from that of the stack with no layer, for an unknown cause. So the zero of these shifts is unsure by about that much, and those from the blank were mostly more negative than the measured ones.", "threshold_shift_of_all_cells_V": {"mean": -0.504, "standard_error": 0.078, "cells": 124, "mean_from_the_stack_with_no_layer": -0.222}, "r2SCAN": {"vacuum_step_hafnia_less_silica_eV": -0.458, "slab_gap_eV": 3.988, "highest_filled_state_shares": {"O": 0.93, "Si": 0.0, "Hf": 0.03, "Dy": 0.03, "Tl": 0.0}, "lowest_empty_state_shares": {"O": 0.37, "Si": 0.05, "Hf": 0.01, "Dy": 0.01, "Tl": 0.56}, "threshold_shift_V": -1.219, "largest_force_left_eV_per_angstrom": 0.405, "dopants": {"Dy": {"effective_coordination_number": 5.16, "oxygen_bond_angstrom": 2.257, "share_of_its_oxygens_on_Si": 0.44, "share_of_its_oxygens_on_Hf": 0.63}, "Tl": {"effective_coordination_number": 3.16, "oxygen_bond_angstrom": 2.695, "share_of_its_oxygens_on_Si": 0.57, "share_of_its_oxygens_on_Hf": 0.57}}, "Si_O_Si_bridges": 42, "oxygens_on_one_Si": 12, "O_O_bonds": 0}, "structure_from_the_learned_potentials": {"cell_angstrom": [10.5, 10.5, 29.0], "elements": "O O O O Si O O Si Si Si O O Si O O O O Si Si O O O O O Si Si O Si O O O O O Si Si Si O Si Si Si Si O O O O O O Si O O O O O O O O O O Si Si Si O O Si O O Si O O O Si O O O Hf O O Hf O O O Hf O O Hf O Hf Hf O O O O Hf Hf Hf O O O Hf Hf O O O O O O O Hf Hf Hf Hf O O Hf Hf O O O O Hf O O Hf Hf O Hf O Hf O O O Hf O O O O O O Hf O O O O O Dy O O Tl Tl O O Dy Dy O O Dy O O Dy O O Dy", "tags": "010010111110011101101110100110101000000001110010011010100001000001101110212112121222212221121112211222222211111112221111121121121212121222221211111111111111111111", "positions_angstrom": [[6.782, 2.084, 7.411], [0.223, 7.18, 10.004], [2.41, 1.189, 8.208], [6.141, 0.869, 5.171], [2.474, 4.406, 15.312], [6.708, 7.78, 6.439], [8.203, 7.84, 12.229], [10.126, 0.891, 11.472], [2.539, 4.716, 12.518], [8.428, 9.313, 12.954], [3.057, 2.904, 15.117], [4.824, 8.987, 5.292], [7.979, 6.825, 6.857], [6.281, 3.853, 10.853], [4.774, 5.884, 10.055], [5.904, 5.952, 12.542], [10.348, 5.186, 8.093], [2.323, 0.422, 9.679], [9.567, 6.425, 9.092], [9.706, 1.882, 7.813], [1.146, 0.885, 10.803], [7.16, 10.244, 12.862], [1.616, 3.417, 12.692], [5.014, 4.557, 7.608], [5.311, 2.527, 10.528], [10.426, 5.354, 6.477], [1.465, 5.712, 6.025], [5.287, 5.035, 11.373], [2.117, 9.36, 9.25], [2.702, 5.34, 8.303], [4.03, 4.31, 12.1], [10.083, 3.88, 5.921], [9.739, 2.125, 12.344], [9.359, 0.531, 8.648], [7.016, 2.098, 5.798], [4.957, 0.007, 5.899], [5.346, 5.989, 5.349], [6.513, 0.741, 8.268], [1.21, 9.049, 7.931], [5.143, 7.518, 5.959], [9.977, 2.309, 6.267], [8.592, 5.911, 10.354], [1.45, 8.127, 12.306], [2.672, 5.394, 13.992], [9.336, 6.486, 5.982], [7.905, 10.429, 8.286], [3.566, 0.59, 10.635], [2.366, 6.455, 7.176], [0.948, 1.643, 5.932], [9.837, 9.92, 12.248], [6.047, 1.306, 9.707], [7.331, 5.355, 7.047], [2.091, 5.756, 11.343], [8.602, 1.874, 5.458], [4.129, 3.359, 9.647], [1.222, 7.476, 7.721], [6.362, 3.542, 5.398], [3.753, 7.246, 6.822], [2.174, 0.802, 6.612], [8.71, 6.318, 11.951], [5.979, 4.816, 6.328], [10.334, 9.829, 8.206], [5.356, 10.391, 7.497], [4.13, 4.898, 8.924], [1.809, 9.721, 6.584], [0.857, 4.392, 15.555], [6.673, 5.236, 13.846], [3.577, 0.885, 5.791], [9.176, 0.836, 10.186], [6.455, 3.695, 14.235], [0.947, 6.881, 11.44], [8.545, 7.534, 8.177], [7.69, 5.699, 22.002], [2.705, 10.176, 16.659], [2.438, 6.818, 22.299], [2.367, 9.321, 19.783], [2.321, 4.087, 19.518], [9.44, 1.566, 22.3], [2.594, 6.851, 20.177], [7.688, 8.225, 21.81], [0.358, 9.303, 18.259], [4.188, 4.234, 23.399], [4.18, 2.977, 21.816], [5.938, 8.19, 23.762], [2.438, 1.569, 22.3], [9.547, 7.118, 20.182], [5.94, 6.816, 22.294], [4.187, 9.483, 23.397], [2.441, 5.384, 23.829], [8.622, 0.575, 17.224], [10.284, 6.174, 12.366], [0.685, 8.224, 21.813], [7.714, 7.281, 19.399], [0.631, 8.958, 13.92], [4.077, 2.833, 19.568], [5.941, 5.382, 23.823], [0.686, 2.975, 21.818], [5.878, 7.212, 20.213], [3.792, 1.167, 15.946], [5.939, 1.567, 22.299], [9.439, 2.939, 23.771], [2.436, 8.191, 23.768], [5.938, 0.131, 23.826], [2.439, 0.133, 23.827], [4.188, 0.452, 22.007], [7.688, 2.974, 21.815], [4.747, 4.43, 18.623], [10.329, 5.942, 16.642], [7.858, 3.39, 19.709], [0.653, 2.93, 19.659], [4.266, 8.435, 19.697], [8.193, 5.247, 13.084], [7.389, 5.244, 19.141], [0.688, 9.48, 23.398], [7.689, 9.479, 23.396], [9.439, 0.129, 23.827], [9.08, 9.134, 14.441], [5.766, 1.061, 16.153], [8.922, 4.496, 16.037], [9.375, 2.386, 16.965], [7.496, 8.953, 18.377], [7.689, 0.45, 22.009], [0.869, 7.887, 19.598], [3.138, 5.666, 18.456], [9.438, 8.188, 23.765], [2.047, 0.261, 18.423], [1.57, 0.083, 13.904], [7.69, 4.233, 23.396], [8.666, 6.829, 17.415], [9.437, 5.382, 23.825], [4.885, 10.11, 19.051], [0.689, 4.231, 23.402], [2.326, 1.599, 20.154], [5.937, 2.942, 23.767], [3.129, 5.246, 16.5], [0.689, 0.448, 22.008], [0.69, 5.697, 22.009], [2.437, 2.941, 23.772], [9.44, 6.816, 22.296], [4.18, 8.227, 21.813], [7.471, 2.829, 17.807], [4.188, 5.701, 22.008], [6.06, 2.141, 19.992], [9.774, 3.951, 18.618], [2.868, 1.453, 12.654], [9.381, 2.043, 15.074], [9.351, 1.995, 20.217], [4.045, 7.741, 15.552], [5.306, 9.336, 11.099], [3.6, 1.799, 17.931], [4.139, 7.358, 18.017], [9.938, 3.618, 13.85], [6.58, 0.59, 18.158], [1.075, 6.39, 18.154], [6.488, 6.147, 15.145], [9.159, 9.054, 16.853], [5.089, 1.939, 12.02], [0.333, 7.58, 15.542], [7.02, 4.952, 16.934], [4.281, 0.623, 14.071], [0.655, 1.743, 17.976], [6.279, 1.505, 13.897]]}, "structure_after_r2SCAN": {"cell_angstrom": [10.5, 10.5, 29.0], "elements": "O O O O Si O O Si Si Si O O Si O O O O Si Si O O O O O Si Si O Si O O O O O Si Si Si O Si Si Si Si O O O O O O Si O O O O O O O O O O Si Si Si O O Si O O Si O O O Si O O O Hf O O Hf O O O Hf O O Hf O Hf Hf O O O O Hf Hf Hf O O O Hf Hf O O O O O O O Hf Hf Hf Hf O O Hf Hf O O O O Hf O O Hf Hf O Hf O Hf O O O Hf O O O O O O Hf O O O O O Dy O O Tl Tl O O Dy Dy O O Dy O O Dy O O Dy", "tags": "010010111110011101101110100110101000000001110010011010100001000001101110212112121222212221121112211222222211111112221111121121121212121222221211111111111111111111", "positions_angstrom": [[6.782, 2.084, 7.411], [0.276, 7.261, 9.919], [2.41, 1.189, 8.208], [6.141, 0.869, 5.171], [2.916, 5.211, 15.193], [6.708, 7.78, 6.439], [8.515, 7.983, 12.205], [10.203, 1.109, 11.417], [2.878, 5.022, 12.39], [8.606, 9.474, 12.912], [3.588, 3.747, 15.199], [4.824, 8.987, 5.292], [7.979, 6.825, 6.857], [6.427, 3.876, 10.594], [4.933, 5.94, 9.894], [6.358, 6.083, 12.246], [10.348, 5.186, 8.093], [2.355, 0.435, 9.682], [9.614, 6.457, 9.069], [9.706, 1.882, 7.813], [1.2, 1.07, 10.714], [7.287, 10.323, 12.762], [1.961, 3.725, 12.66], [5.014, 4.557, 7.608], [5.371, 2.604, 10.43], [10.426, 5.354, 6.477], [1.465, 5.712, 6.025], [5.597, 5.155, 11.182], [2.116, 9.377, 9.244], [2.702, 5.34, 8.303], [4.353, 4.545, 12.011], [10.083, 3.88, 5.921], [9.926, 2.345, 12.341], [9.359, 0.531, 8.648], [7.016, 2.098, 5.798], [4.957, 0.007, 5.899], [5.346, 5.989, 5.349], [6.513, 0.741, 8.268], [1.21, 9.049, 7.931], [5.143, 7.518, 5.959], [9.977, 2.309, 6.267], [8.706, 5.968, 10.364], [1.621, 8.314, 12.063], [3.031, 5.939, 13.717], [9.336, 6.486, 5.982], [7.905, 10.429, 8.286], [3.595, 0.543, 10.653], [2.366, 6.455, 7.176], [0.948, 1.643, 5.932], [9.973, 10.132, 12.175], [6.027, 1.308, 9.68], [7.331, 5.355, 7.047], [2.342, 5.931, 11.132], [8.602, 1.874, 5.458], [4.11, 3.387, 9.647], [1.222, 7.476, 7.721], [6.362, 3.542, 5.398], [3.753, 7.246, 6.822], [2.174, 0.802, 6.612], [8.956, 6.45, 11.92], [5.979, 4.816, 6.328], [10.334, 9.829, 8.206], [5.356, 10.391, 7.497], [4.13, 4.898, 8.924], [1.809, 9.721, 6.584], [1.303, 5.138, 15.41], [6.954, 5.349, 13.663], [3.577, 0.885, 5.791], [9.197, 0.969, 10.168], [6.686, 3.796, 13.827], [1.157, 7.016, 11.275], [8.545, 7.534, 8.177], [8.254, 6.573, 21.902], [3.203, 11.0, 16.625], [3.002, 7.692, 22.198], [2.942, 10.129, 19.719], [2.927, 4.963, 19.398], [10.004, 2.441, 22.2], [3.162, 7.664, 20.058], [8.252, 9.099, 21.71], [0.907, 10.105, 18.185], [4.752, 5.109, 23.298], [4.744, 3.852, 21.715], [6.503, 9.065, 23.661], [3.002, 2.444, 22.2], [10.093, 7.928, 20.056], [6.504, 7.691, 22.193], [4.752, 10.358, 23.296], [3.005, 6.258, 23.728], [9.164, 1.241, 16.944], [10.561, 6.267, 12.254], [1.249, 9.099, 21.712], [8.269, 7.968, 19.251], [0.83, 9.117, 13.731], [4.622, 3.712, 19.464], [6.506, 6.257, 23.722], [1.25, 3.85, 21.717], [6.45, 8.005, 20.09], [4.284, 2.022, 15.948], [6.504, 2.441, 22.198], [10.003, 3.814, 23.67], [3.0, 9.066, 23.668], [6.502, 1.005, 23.725], [3.004, 1.007, 23.726], [4.752, 1.326, 21.906], [8.252, 3.849, 21.714], [5.299, 5.236, 18.366], [10.769, 6.4, 16.696], [8.272, 4.064, 19.648], [1.257, 3.828, 19.541], [4.842, 9.234, 19.599], [8.53, 5.405, 13.089], [7.957, 5.913, 19.112], [1.252, 10.354, 23.297], [8.253, 10.354, 23.295], [10.004, 1.004, 23.726], [9.277, 9.392, 14.39], [6.235, 1.621, 15.964], [9.338, 4.92, 15.874], [10.021, 3.047, 16.852], [8.113, 9.65, 18.216], [8.253, 1.324, 21.908], [1.429, 8.686, 19.501], [3.669, 6.531, 18.253], [10.002, 9.062, 23.664], [2.566, 1.048, 18.399], [1.834, 0.175, 13.773], [8.254, 5.107, 23.295], [9.043, 7.376, 17.26], [10.002, 6.256, 23.724], [5.522, 10.881, 18.98], [1.253, 5.106, 23.301], [2.871, 2.486, 20.061], [6.502, 3.817, 23.666], [3.518, 6.196, 16.295], [1.253, 1.323, 21.907], [1.255, 6.571, 21.908], [3.002, 3.816, 23.672], [10.005, 7.69, 22.195], [4.744, 9.101, 21.712], [8.035, 3.48, 17.74], [4.752, 6.575, 21.907], [6.564, 2.944, 19.935], [10.61, 4.86, 18.22], [2.982, 1.626, 12.575], [10.676, 2.558, 15.124], [9.929, 2.95, 20.074], [4.1, 8.838, 15.47], [5.329, 9.271, 11.117], [4.207, 2.563, 17.916], [4.647, 8.226, 17.881], [10.418, 4.023, 13.718], [7.158, 1.282, 17.932], [1.594, 7.234, 18.038], [6.701, 6.231, 14.95], [9.741, 9.694, 16.733], [5.136, 2.064, 11.913], [0.752, 8.091, 15.484], [7.495, 5.57, 16.869], [4.399, 1.146, 14.128], [1.206, 2.508, 17.975], [6.443, 1.678, 13.663]]}, "notes_on_the_results": {"known_limit": "Where our DFT code holds a lanthanide's 4f shell in the core, it uses pslibrary's PAW files with an added f projector. That projector was set by agreement with VASP, so a repeat in VASP isn't wholly independent. "}, "run_times": ["melt and quench of 2 cells with the learned potential PET-MAD, 64 runs (162 atoms): 2,609 to 7,715 s each on 4 vCPUs (AMD EPYC, Intel Xeon).", "r²SCAN relaxation in our DFT code, 124 runs (162 atoms): 99 to 851 s each on 16 vCPUs (AMD EPYC, Intel Xeon).", "HSE06 single point in our DFT code, 4 runs (162 atoms): 441 to 795 s each on 16 vCPUs (AMD EPYC, Intel Xeon)."]}